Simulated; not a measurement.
{"formula": "C16H26NiO2S4", "space_group": "P-1", "property": "relaxed structure and formation energy", "method": {"name": "r²SCAN+rVV10", "program": "dft", "known_error": "On molecular and organic crystals with hydrogen in our tests, none with a Hubbard U, it put 14 formation energies 0.1 eV per atom below their measured enthalpies, and made volumes 5% too small, on average. Its competing phases and elements may have used any of our builds. Put on one zero, their energies agreed within 0.13 meV per atom in nine of ten, but about one magnetic run in fifty ended in another state."}, "notes": ["DFT took every step of the relaxation. No distortion of lower symmetry was looked for, except any that an order of spins or orbitals brings, so the crystal may be unstable against one.", "The hull is built from a list of measured and predicted phases of these elements, in the same method. Most of those were relaxed by a learned potential and then loosely by DFT, which in a few left the potential's cell as it was.", "In our tests the cohesive energies of 22 transition metals missed by 0.4 eV per atom on average, and a compound carries its elements' errors in proportion.", "The formation energy leaves out zero-point energy, which matters with so much hydrogen.", "The cohesive energy is relative to free atoms, and not to free molecules.", "An organic compound can lie far above the hull and still keep, since its bonds change only over high barriers.", "The groups are judged by their atoms' distances, and leave out bonds to metals.", "A label such as H1 counts that element's sites, in the structure's order.", "Our list of phases has no other structure of this formula, so none was compared."], "caution": "Some of these results are doubtful; see the notes after them.", "structure": {"cell": {"a": 6.542, "b": 7.874, "c": 10.243, "alpha": 105.8, "beta": 98.06, "gamma": 108.59}, "sites": [["Ni", "1a", 0, 0, 0], ["H", "2i", 0.0617, 0.7932, 0.4411], ["H", "2i", 0.0003, 0.7457, 0.1787], ["H", "2i", 0.1351, 0.0247, 0.6758], ["H", "2i", 0.1907, 0.4737, 0.943], ["H", "2i", 0.1022, 0.3872, 0.5039], ["H", "2i", 0.2391, 0.1204, 0.4735], ["H", "2i", 0.3002, 0.5834, 0.7489], ["H", "2i", 0.3552, 0.2265, 0.9179], ["H", "2i", 0.3643, 0.8425, 0.3027], ["H", "2i", 0.4886, 0.992, 0.7709], ["H", "2i", 0.4327, 0.9349, 0.5872], ["H", "2i", 0.4424, 0.3351, 0.5903], ["H", "2i", 0.5046, 0.4028, 0.8545], ["C", "2i", -0.0149, 0.6866, 0.813], ["C", "2i", 0.1602, 0.3692, 0.84], ["C", "2i", 0.1041, 0.317, 0.5824], ["C", "2i", 0.1486, 0.4582, 0.7269], ["C", "2i", 0.297, 0.1378, 0.692], ["C", "2i", 0.279, 0.2265, 0.5774], ["C", "2i", 0.3431, 0.2878, 0.8346], ["C", "2i", 0.4732, 0.0501, 0.6862], ["O", "2i", 0.0392, 0.4751, 0.2777], ["S", "2i", 0.2232, 0.2282, 0.1923], ["S", "2i", 0.2111, 0.8363, 0.9463]], "relaxed_in": "r²SCAN+rVV10", "before_relaxation": {"source": "a measured one from the Crystallography Open Database", "space_group": "P-1", "cell": {"a": 6.442, "b": 8.23, "c": 10.631, "alpha": 106.94, "beta": 98.28, "gamma": 106.12}, "sites": [["Ni", "1a", 0, 0, 0], ["H", "2i", 0.0045, 0.7253, 0.4405], ["H", "2i", 0.0096, 0.7205, 0.2029], ["H", "2i", 0.1275, 0.0497, 0.6579], ["H", "2i", 0.1643, 0.4552, 0.9235], ["H", "2i", 0.1712, 0.4306, 0.5388], ["H", "2i", 0.2946, 0.1831, 0.5056], ["H", "2i", 0.2988, 0.5783, 0.7677], ["H", "2i", 0.312, 0.2289, 0.8995], ["H", "2i", 0.4071, 0.8736, 0.2824], ["H", "2i", 0.4156, 0.9764, 0.7433], ["H", "2i", 0.4226, 0.9663, 0.596], ["H", "2i", 0.4515, 0.3416, 0.6189], ["H", "2i", 0.4754, 0.3742, 0.8506], ["C", "2i", 0.0015, 0.7051, 0.8172], ["C", "2i", 0.1428, 0.3762, 0.8315], ["C", "2i", 0.1441, 0.3599, 0.5943], ["C", "2i", 0.1664, 0.4784, 0.7355], ["C", "2i", 0.2836, 0.1506, 0.6868], ["C", "2i", 0.3063, 0.2573, 0.5918], ["C", "2i", 0.3112, 0.278, 0.8277], ["C", "2i", 0.4446, 0.0471, 0.6836], ["O", "2i", 0.015, 0.4451, 0.274], ["S", "2i", 0.2086, 0.2092, 0.1938], ["S", "2i", 0.2148, 0.8344, 0.9547]]}}, "values": {"formation_energy_eV_per_atom": -0.195, "energy_above_hull_meV_per_atom": 108, "cohesive_energy_eV_per_atom": 4.42, "band_gap_eV": 1.78, "gap_is_direct": true, "least_direct_gap_eV": 1.78, "density_g_per_cm3": 1.56, "volume_Å3_per_atom": 9.51, "magnetic_order": "none", "covalent_groups_of_non_metals_per_formula_unit": {"C8H13OS2": 2}, "dimensions_of_bonding": 0, "is_polar": false, "nearest_neighbours_Å": {"H–C": 1.09, "C–O": 1.3, "C–S": 1.7, "Ni–S": 2.2}, "neighbours": {"Ni": "4 S at 2.20 Å [NiS₄ square, angles 79 to 101°]", "H1, H2, H3, H4, H5, H6, H7, H8, H9, H10, H11, H12 and H13": "1 C at 1.09 to 1.10 Å", "C1": "1 O at 1.30 Å and 2 S at 1.70 Å", "C2, C3, C6 and C7": "2 H at 1.09 to 1.10 Å (106 to 108° apart) and 2 C at 1.51 to 1.53 Å (C–C–C 109 to 112°)", "C4": "1 H at 1.09 Å, 1 O at 1.48 Å and 2 C at 1.51 Å", "C5": "1 H at 1.10 Å and 3 C (1 at 1.52 and 2 at 1.53 Å)", "C8": "3 H at 1.09 Å and 1 C at 1.52 Å", "O": "2 C at 1.30 and 1.48 Å (119° apart)", "S1 and S2": "1 C at 1.70 Å and 1 Ni at 2.20 Å (C–S–Ni 84°)"}, "lowest_mixture_of_other_formulas": [{"formula": "CH4", "space_group": "I-43m", "share_of_atoms": 0.561, "formation_energy_eV_per_atom": -0.258, "structure_is_from": "the Materials Project"}, {"formula": "C", "share_of_atoms": 0.214}, {"formula": "H2O", "space_group": "R-3", "share_of_atoms": 0.122, "formation_energy_eV_per_atom": -1.067, "structure_is_from": "the Materials Project"}, {"formula": "NiS2", "space_group": "Pa-3", "share_of_atoms": 0.061, "formation_energy_eV_per_atom": -0.46, "structure_is_from": "the Materials Project"}, {"formula": "S", "share_of_atoms": 0.041}], "energy_above_that_mixture_meV_per_atom": 108}, "measured": ["Measured at 296 K: a = 6.442 Å, b = 8.230 Å, c = 10.631 Å, α = 106.94°, β = 98.28° and γ = 106.12° (Xiong et al., Acta Crystallographica C, 1996; COD 2004644). The relaxed volume is 7.2% smaller. In the measured cell, the relaxed fractional coordinates put the farthest atom 0.57 Å from its measured place."], "notes_on_the_results": {"notes": ["Its volume ends 7% smaller than in the measured structure from which it began. The calculation leaves out thermal and zero-point expansion.", "The strongest bonds, judged by their lengths, form separate NiH₂₆C₁₆O₂S₄ groups, and the shortest contact between those is H–H at 2.31 Å. Between atoms other than H it is Ni–C at 3.60 Å.", "Started from a learned potential's guess instead, DFT ends with 48 of the 49 atoms over 0.15 Å from the places that are given, by up to 0.96 Å for H, in a cell that is strained by up to 12%. That is 16 meV higher for all 49 atoms together, though on another k-mesh.", "The formation energy is relative to ferromagnetic fcc Ni, H₂ molecules, graphite, O₂ molecules and orthorhombic S₈.", "No moments survive from a start with parallel spins.", "The band gap is direct, at a point near k = (0.31, 0.23, −0.5). The valence bands are as high at the zone-boundary point k = (0.5, 0, 0), to within 0.01 eV. Here k is in the reciprocal axes of the conventional cell.", "In our tests on crystals of molecules, so narrow a gap in r²SCAN+rVV10 was typically 40 to 50% narrower than HSE06's."]}, "run_times": {"relaxation_and_ground_state": ["The learned potential PET-OMat, first guess at the structure, which DFT may not use (49 atoms): 28 s on 4 vCPUs (AMD EPYC).", "r²SCAN+rVV10 single point, 2 runs (49 atoms, 24 k-points, spin-polarised): 11 to 12 s each on 16 vCPUs (AMD EPYC).", "r²SCAN+rVV10 relaxation, 7 runs (49 atoms): from 10 s (24 k-points, 2 steps) to 50 s (24 k-points, 21 steps) on 16 vCPUs, summing to 2.6 min.", "r²SCAN+rVV10 single point with band energies, 2 runs (49 atoms, 24 k-points): 10 s (bands at 38 k-points) and 18 s (bands at 92 k-points) on 16 vCPUs (AMD EPYC).", "Together these used 57 vCPU-minutes."]}}